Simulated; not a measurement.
{"formula": "LiMgPdSb", "space_group": "F-43m", "property": "relaxed structure and formation energy", "method": {"name": "r²SCAN", "program": "dft", "known_error": "On compounds other than oxides and halides in our tests, it missed measured formation enthalpies by 0.06 eV per atom and volumes by 1.6% on average. Its competing phases and elements may have used one too. Put on one zero, their energies agreed within 0.13 meV per atom in nine of ten, but about one magnetic run in fifty ended in another state."}, "notes": ["A learned potential took the relaxation's first steps, and DFT finished it. No distortion of lower symmetry was looked for, except any that an order of spins or orbitals brings, so the crystal may be unstable against one.", "The values with spin–orbit coupling rest on a further run, with no atom moved. All the others leave it out.", "The hull is built from a list of measured and predicted phases of these elements, in the same method. Most of those were relaxed by a learned potential and then loosely by DFT, which in a few left the potential's cell as it was.", "In our tests the cohesive energies of 22 transition metals missed by 0.4 eV per atom on average, and a compound carries its elements' errors in proportion.", "The states at the Fermi level are averaged over about 0.1 eV.", "Our list of phases has no other structure of this formula, so none was compared."], "structure": {"cell": {"a": 6.503}, "sites": [["Li", "4a", 0, 0, 0], ["Mg", "4c", 0.25, 0.25, 0.25], ["Pd", "4b", 0.5, 0.5, 0.5], ["Sb", "4d", 0.75, 0.75, 0.75]], "relaxed_in": "r²SCAN", "before_relaxation": {"source": "a calculated one from the Materials Project", "space_group": "F-43m", "cell": {"a": 6.561}, "sites": [["Li", "4a", 0, 0, 0], ["Mg", "4c", 0.25, 0.25, 0.25], ["Pd", "4b", 0.5, 0.5, 0.5], ["Sb", "4d", 0.75, 0.75, 0.75]]}}, "values": {"formation_energy_eV_per_atom": -0.61, "energy_above_hull_meV_per_atom": 91, "cohesive_energy_eV_per_atom": 3.09, "band_gap_eV": 0.0, "states_at_fermi_level_per_eV_per_atom": 0.1, "unenhanced_sommerfeld_coefficient_mJ_per_K2_per_mol_of_atoms": 0.23, "density_g_per_cm3": 6.27, "volume_Å3_per_atom": 17.19, "magnetic_order": "none", "formation_energy_with_spin_orbit_eV_per_atom": -0.606, "band_gap_with_spin_orbit_eV": 0.0, "states_at_fermi_level_with_spin_orbit_per_eV_per_atom": 0.09, "dimensions_of_bonding": 3, "is_polar": false, "nearest_neighbours_Å": {"Li–Mg": 2.82, "Li–Sb": 2.82, "Mg–Pd": 2.82}, "neighbours": {"Li": "4 Mg at 2.82 Å, 4 Sb at 2.82 Å and 6 Pd at 3.25 Å", "Mg": "4 Pd at 2.82 Å, 4 Li at 2.82 Å and 6 Sb at 3.25 Å", "Pd": "4 Mg at 2.82 Å, 4 Sb at 2.82 Å and 6 Li at 3.25 Å", "Sb": "4 Li at 2.82 Å, 4 Pd at 2.82 Å and 6 Mg at 3.25 Å"}, "lowest_mixture_of_other_formulas": [{"formula": "MgPdSb", "space_group": "F-43m", "share_of_atoms": 0.5, "formation_energy_eV_per_atom": -0.668, "structure_is_from": "the Materials Project"}, {"formula": "Li3Sb", "space_group": "P6_3/mmc", "share_of_atoms": 0.333, "formation_energy_eV_per_atom": -0.742, "structure_is_from": "the Materials Project"}, {"formula": "MgPd", "space_group": "Pm-3m", "share_of_atoms": 0.167, "formation_energy_eV_per_atom": -0.717, "structure_is_from": "the Materials Project"}], "energy_above_that_mixture_meV_per_atom": 91}, "notes_on_the_results": {"notes": ["The formation energy is relative to bcc Li, hcp Mg, fcc Pd (ferromagnetic in r²SCAN, unlike the real metal; the moments lower it by about 10 meV per atom) and rhombohedral Sb.", "The relaxed crystal is itself among the listed phases, one from the Materials Project, and the Materials Project or the COD lists a sample in its space group.", "No moments survive from a start with parallel spins.", "It has no gap, as the valence and conduction bands overlap, by at least 0.51 eV.", "With spin–orbit coupling it has no gap, as the valence and conduction bands overlap by at least 0.63 eV. Without it there is none, as they overlap by at least 0.51 eV. The two overlaps come from different k-points, so a change in them needn't all be the coupling's."]}, "run_times": {"relaxation_and_ground_state": ["r²SCAN single point, 3 runs (4 atoms): from 5 s (8×8×8 k-mesh, spin-polarised, light settings) to 7 s (5×5×5 k-mesh, spin-polarised) on 4 vCPUs (AMD EPYC), summing to 17 s.", "r²SCAN relaxation, 2 runs (4 atoms): 11 s (8×8×8 k-mesh, 4 steps) and 14 s (15×15×15 k-mesh, 2 steps) on 4 vCPUs (AMD EPYC).", "r²SCAN single point with band energies, 3 runs (4 atoms, 9×9×9 k-mesh): from 5 s (bands at 5 k-points) to 10 s (bands at 332 k-points) on 4 vCPUs (AMD EPYC), summing to 23 s.", "r²SCAN single point with density of states (4 atoms, 2,000 k-points): 10 s on 4 vCPUs (AMD EPYC).", "r²SCAN+SOC single point with density of states (4 atoms, 2,000 k-points): 10 s on 16 vCPUs (AMD EPYC).", "r²SCAN+SOC single point with band energies (4 atoms, 2,000 k-points, bands at 9 k-points): 16 s on 4 vCPUs (AMD EPYC).", "Together these used 8.7 vCPU-minutes."]}}